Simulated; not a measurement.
{"formula": "TlCaMnCl5", "space_group": "C2/c", "property": "band gap", "method": {"name": "HSE06, without phonons or spin–orbit coupling, but for the values that name the coupling", "program": "dft", "known_error": "In our tests on 44 magnetic insulators of 3d metals, HSE06 missed the measured gap, mostly an edge of absorption, by 0.7 eV on average, and was usually too wide."}, "notes": ["HSE06's band edges were sought on its k-mesh, at points where the ground state's bands lie at or near their edges, and where its own levels pointed to a narrower gap. So a place that symmetry doesn't fix is usually taken from those bands, and is only rough.", "Excitations within a partly filled d shell can absorb light far below this gap.", "That is with the moments along c, and is only an estimate, since a magnet's band edges may be other states in the two methods.", "Coordinates of k are in the reciprocal axes of the conventional cell.", "The remaining notes are on the crystal's structure and ground state.", "r²SCAN+U+rVV10 can choose the wrong magnetic order, or give one to a crystal that really has none."], "caution": "The crystal's structure or ground state is in some doubt; see the notes after the results.", "values": {"band_gap_eV": 5.39, "gap_type": "direct", "valence_top_at": "near k = (0.32, 0, −0.36)", "conduction_bottom_at": "near k = (0.32, 0, −0.36)", "least_direct_gap_eV": 5.39, "band_gap_with_spin_orbit_eV": 5.09, "sizes_of_the_largest_moments_within_atomic_spheres_μB": {"Mn": 4.36}}, "structure": {"cell": {"a": 8.756, "b": 11.974, "c": 9.573, "beta": 111.59}, "sites": [["Tl", "4e", 0, 0.3448, 0.25], ["Ca", "4a", 0, 0, 0], ["Mn", "4e", 0, 0.6803, 0.25], ["Cl", "4e", 0, 0.091, 0.25], ["Cl", "8f", 0.1217, 0.2066, 0.6163], ["Cl", "8f", 0.1817, 0.4307, 0.9482]], "relaxed_in": "r²SCAN+U+rVV10 (U = 1.7 eV on Mn)", "starting_structure": "a calculated one from the Alexandria database"}, "ground_state": {"method": "r²SCAN+U+rVV10", "program": "dft", "energy_above_hull_meV_per_atom": 63, "band_gap_eV": 4.66, "band_gap_with_spin_orbit_eV": 4.36, "magnetic_order": "antiferromagnetic", "kind_of_order_is_decided_in_this_method": false}, "notes_on_the_results": {"notes": ["The valence bands are as high at a point near k = (0.48, 0.02, 0.29), to within 0.01 eV.", "The gap with spin–orbit coupling is HSE06's, less the 0.30 eV that the coupling takes from the gap in r²SCAN+U+rVV10 on this structure.", "The remaining notes are on the crystal's structure and ground state.", "The magnetic order is undecided, since the lowest states are too close to rank with confidence.", "The gap depends on the order: in r²SCAN+U+rVV10 and on the same k-points, another state, with a net moment of 5.0 μB per formula unit, has a gap that is 0.05 eV narrower."]}, "run_times": {"this_property": ["HSE06 single point with band energies (16 atoms, 18 k-points, bands at 6 k-points, spin-polarised): 98 s on 16 vCPUs (Intel Xeon)."]}}